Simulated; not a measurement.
{"formula": "Sc2Co2Si2C", "space_group": "C2/m", "property": "relaxed structure and formation energy", "method": {"name": "r²SCAN", "program": "dft", "known_error": "On alloys and other crystals with few anions or none in our tests, it missed measured formation enthalpies by 0.05 eV per atom and volumes by 1.5% on average. Its competing phases and elements may have used any of our builds. Put on one zero, their energies agreed within 0.13 meV per atom in nine of ten, but about one magnetic run in fifty ended in another state."}, "notes": ["A learned potential took the relaxation's first steps, and DFT finished it. No distortion of lower symmetry was looked for, except any that an order of spins or orbitals brings, so the crystal may be unstable against one.", "The hull is built from a list of measured and predicted phases of these elements, in the same method. Most of those were relaxed by a learned potential and then loosely by DFT, which in a few left the potential's cell as it was.", "In our tests the cohesive energies of 22 transition metals missed by 0.4 eV per atom on average, and a compound carries its elements' errors in proportion.", "The states at the Fermi level are averaged over about 0.1 eV.", "Our list of phases has no other structure of this formula, so none was compared.", "r²SCAN puts the magnetic metals Cr, Fe and Co too low in energy beside many of their compounds, so one that has been made can seem unstable, most of all where that element is among its competing phases. In our tests, the formation energies of CoSb, Co₂P, Zr₂Co, HfCo₂, FeGe, FeSi and Cr₃Si lay about 0.1 to 0.2 eV per atom above measured ones, but those of Pt's alloys with Cr or Fe (CrPt₃, FePt, FePt₃ and Fe₃Pt) lay about as far below."], "structure": {"cell": {"a": 10.116, "b": 3.683, "c": 6.44, "beta": 128.25}, "sites": [["Sc", "4i", 0.4364, 0, 0.7078], ["Co", "4i", 0.202, 0, 0.0923], ["Si", "4i", 0.1498, 0, 0.6901], ["C", "2a", 0, 0, 0]], "relaxed_in": "r²SCAN", "before_relaxation": {"source": "a calculated one from the Alexandria database", "space_group": "C2/m", "cell": {"a": 10.185, "b": 3.698, "c": 6.46, "beta": 128.06}, "sites": [["Sc", "4i", 0.436, 0, 0.708], ["Co", "4i", 0.2027, 0, 0.0934], ["Si", "4i", 0.149, 0, 0.6879], ["C", "2a", 0, 0, 0]]}}, "values": {"formation_energy_eV_per_atom": -0.662, "energy_above_hull_meV_per_atom": 30, "cohesive_energy_eV_per_atom": 5.58, "band_gap_eV": 0.0, "states_at_fermi_level_per_eV_per_atom": 0.56, "unenhanced_sommerfeld_coefficient_mJ_per_K2_per_mol_of_atoms": 1.31, "density_g_per_cm3": 4.86, "volume_Å3_per_atom": 13.46, "magnetic_order": "none", "dimensions_of_bonding": 3, "is_polar": false, "nearest_neighbours_Å": {"Co–C": 1.74, "Co–Si": 2.24, "Sc–C": 2.42}, "neighbours": {"Sc": "2 C at 2.42 Å (99° apart), 5 Si (2 at 2.82, 1 at 2.83 and 2 at 2.89 Å), 6 Co at 2.92 to 3.11 Å and 6 Sc at 3.14 to 3.68 Å [1 more Si at 3.53 Å]", "Co": "1 C at 1.74 Å, 3 Si (2 at 2.24 and 1 at 2.30 Å), 2 Co at 2.68 Å and 6 Sc at 2.92 to 3.11 Å", "Si": "3 Co (2 at 2.24 and 1 at 2.30 Å), 1 Si at 2.45 Å and 5 Sc (2 at 2.82, 1 at 2.83 and 2 at 2.89 Å)", "C": "2 Co at 1.74 Å (180° apart) and 4 Sc at 2.42 Å [CCo₂Sc₄ octahedron, angles 81 to 99°]"}, "lowest_mixture_of_other_formulas": [{"formula": "ScCo2Si2", "space_group": "I4/mmm", "share_of_atoms": 0.536, "formation_energy_eV_per_atom": -0.72, "structure_is_from": "the Materials Project"}, {"formula": "Sc3C4", "space_group": "P4/mnc", "share_of_atoms": 0.25, "formation_energy_eV_per_atom": -0.554, "structure_is_from": "the Materials Project"}, {"formula": "ScCoSi", "space_group": "Pnma", "share_of_atoms": 0.214, "formation_energy_eV_per_atom": -0.785, "structure_is_from": "the Materials Project"}], "energy_above_that_mixture_meV_per_atom": 30}, "notes_on_the_results": {"notes": ["The formation energy is relative to hcp Sc (ferromagnetic in r²SCAN, unlike the real metal; the moments lower that metal by about 40 meV per Sc atom), ferromagnetic fcc Co (lower in r²SCAN than its usual form), diamond Si and graphite.", "No lower state came from starting with parallel or opposed spins."]}, "run_times": {"relaxation_and_ground_state": ["The learned potential PET-OMat, first guess at the structure, which DFT may not use (7 atoms): 7 s on 4 vCPUs (AMD EPYC).", "r²SCAN single point, 6 runs (7 atoms): from 9 s (360 k-points, light settings) to 22 s (360 k-points, spin-polarised, light settings) on 4 vCPUs (AMD EPYC), summing to 1.7 min.", "r²SCAN single point, 5 runs: from 9 s (7 atoms, 1,080 k-points) to 18 s (14 atoms, 180 k-points, spin-polarised, light settings) on 16 vCPUs (AMD EPYC), summing to 62 s.", "r²SCAN relaxation (7 atoms, 400 k-points, 5 steps): 11 s on 16 vCPUs (AMD EPYC).", "r²SCAN single point with band energies (7 atoms, 480 k-points, bands at 636 k-points): 10 s on 16 vCPUs (AMD EPYC).", "Together these used 29 vCPU-minutes."]}}